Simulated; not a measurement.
{"title": "H₂O forming from OH and a neighbouring OH, on bare α-Al₂O₃(0001) (after 2 HCl)", "sort": "an anion's removal by a neighbour's proton", "process": "chemical etching, by neutral molecules or atoms in a vacuum, with no ions, light or solvent", "equation": "*OH + *OH → *O + H₂O(g)", "notation": "A star marks an atom that is bound to the rest of the solid, a dot a dangling bond, and (g) one molecule or atom in the gas.", "surface": "bare α-Al₂O₃(0001). The surface had already been through *Al + *O + HCl(g) → *Al–Cl + *O–H. Then came *Al + *O + HCl(g) → *Al–Cl + *O–H. Each earlier step gave the lowest such product that a search found, whatever its barrier. Their halogens were then tried in other places nearby, which gave no form over 0.1 eV lower.", "series": [{"series": "An anion takes a neighbour's proton and leaves (the earlier steps: 2 × HCl)", "what_changes": "the surface and its site", "here": "bare α-Al₂O₃(0001); OH"}], "method": {"slab": "The slab was cut from the bulk crystal, with 4 Al–O₃–Al layers, of which the lowest is held. Its back is bare and relaxed. For this record DFT relaxed all but the 35 held atoms of the slab's 144 (Al₅₆H₂O₈₄Cl₂), in a periodic cell of 12.58 by 12.58 Å at 120° (1.37 nm²) that is 22.5 Å high.", "dft": "Plane-wave PAW DFT, with a cutoff of 540 eV (around which the plane waves fade out), the Γ point alone, Gaussian smearing of 0.01 eV and a dipole correction. Each gas is one molecule in a box, at the same cutoff. Structures were converged on r²SCAN+rVV10's own forces, to 0.03 eV/Å unless a doubt says otherwise, by our optimiser, in which a learned potential only chooses the next point. Each energy is then a single point with a search for lower electronic states, magnetic ones included. The values in HSE06-D3(BJ), rev-vdW-DF2, RPBE and ωB97M-V are such single points on r²SCAN+rVV10's structures, and not those methods' own minima or saddles. RPBE has no dispersion term, so can put a state that dispersion binds, as it does a large adsorbed molecule, far too high.", "search": "Paths were searched with the potential PET-MAD (PET-MAD-S 1.6, learned from r²SCAN without spin), with D3(BJ) added. From 2 choices of reacting atoms it relaxed 97 poses with the bonds half made, tried to climb from 4 of them to saddles, and drove the bonds from 10 other starts, and found 12 paths, repeats included. 3 of the lowest paths were then tried in DFT. The record gives the lowest, preferring those without side reactions. Each saddle has a negative curvature in DFT, and was followed down on both sides. A lower path, or another reaction altogether, may exist. Beside those counts, a second search from 23 new starts, with another learned potential, offered DFT two further paths. The path that is given came from it. The lowest product was also sought by a second search, from new starts.", "zero_point_terms": "They are harmonic, from the vibrations of 20 atoms at and around the reacting bonds, with all the others held.", "warnings": "The optimiser's points go through the program's interface for dynamics, which can warn of a trajectory's energy whenever the search jumps to an unrelated structure. A real change of electronic state at a given structure shows against its single point, and is then listed as a doubt."}, "known_errors": ["This sort of step hasn't been checked against measurements. Where 17 saddles from the same search were set against experiments, mostly for small molecules on silicon and metals, r²SCAN+rVV10's energy from the gas was off by 0.38 eV on average (70% of their mean size), and too low in 16.", "In a random 44 steps with a whole barrier, a harder search from another seed moved that by a mean 0.04 eV (3%), and lowered no highest saddle by over 0.05 eV, but in two it found only a barrier 0.3 or 0.5 eV (5 or 48%) higher. Of eight with a partial or stray path, it lowered one by 1.05 eV (75% of those barriers' mean). Of 11 with no barrier, it gave a saddle in one. ", "Energies are electronic ones, extrapolated to no smearing, with no zero-point, thermal or entropy terms and no spin–orbit coupling. They hold for this slab and coverage, and the slab's size wasn't varied for this case.", "A surface that earlier steps prepared may not be in its lowest form. "], "reacting_bonds": {"mechanism_searched": "A proton moves from OH to OH, which leaves as H₂O.", "site_and_mechanism": "directly", "bonds_to_form": ["O123–H142"], "bonds_to_break": ["O113–H142"], "bonds_free_to_break_or_stay": ["O123–Al102", "O123–Al109", "O123–Al136"]}, "outcome": "One saddle was found on the path. The step's largest rise is from the surface before the step to the products apart.", "values": [{"quantity": "barrier", "definition": "The energy of the saddle less that of the surface before the step.", "eV": {"r²SCAN+rVV10": 1.53, "HSE06-D3(BJ)": 1.51, "rev-vdW-DF2": 1.39, "RPBE": 1.13, "ωB97M-V": 1.55}, "agreement": "The slab's 4 methods with dispersion span 0.16 eV, or 10% of r²SCAN+rVV10's value.", "zero_point_term_to_add_eV": {"r²SCAN+rVV10": -0.05}}, {"quantity": "reverse barrier", "definition": "The energy of the saddle less that of the path's end.", "eV": {"r²SCAN+rVV10": 0.03, "HSE06-D3(BJ)": 0.04, "rev-vdW-DF2": 0.04, "RPBE": 0.04, "ωB97M-V": 0.02}, "agreement": "The slab's 4 methods with dispersion span 0.02 eV.", "zero_point_term_to_add_eV": {"r²SCAN+rVV10": -0.01}}, {"quantity": "largest rise", "definition": "Each method's own largest rise from one state to a later one, between the reactants and the products, among the states that it calculated. In r²SCAN+rVV10 it's from the surface before the step to the products apart.", "eV": {"r²SCAN+rVV10": 2.89, "HSE06-D3(BJ)": 2.81, "rev-vdW-DF2": 2.53, "RPBE": 1.61, "ωB97M-V": 2.89}, "agreement": "The slab's 4 methods with dispersion span 0.36 eV, or 12% of r²SCAN+rVV10's value.", "zero_point_term_to_add_eV": {"r²SCAN+rVV10": -0.16}}, {"quantity": "reaction energy", "definition": "The energy of the products apart less that of the surface before the step. It's negative where the step releases energy. The surface after was relaxed from this path's end, and may not be in its lowest form.", "eV": {"r²SCAN+rVV10": 2.89, "HSE06-D3(BJ)": 2.81, "rev-vdW-DF2": 2.53, "RPBE": 1.61, "ωB97M-V": 2.89}, "agreement": "The slab's 4 methods with dispersion agree on the sign, and span 0.36 eV, or 12% of r²SCAN+rVV10's value. RPBE, without dispersion, has the same sign as r²SCAN+rVV10.", "zero_point_term_to_add_eV": {"r²SCAN+rVV10": -0.16}}, {"quantity": "reaction energy to the lowest product found", "definition": "The same equation's energy, to the lowest product of a separate search over sites and conformers, which a learned potential proposed and DFT relaxed. No path to that product was calculated. This case's series take this value. Its route or site: directly. In it Al99 is bonded to O92, O127, O85, O80 and O120; Al109 is bonded to O123, O128, O88, O93 and O80; O123 is bonded to Al109, Al136 and Al102; Al134 is bonded to O132, O121, O118 and Cl141. The lowest product also has O118–Al134 formed, which its energy includes.", "eV": {"r²SCAN+rVV10": 2.81, "HSE06-D3(BJ)": 2.74, "rev-vdW-DF2": 2.44, "RPBE": 1.52, "ωB97M-V": 2.82}, "agreement": "The slab's 4 methods with dispersion agree on the sign, and span 0.38 eV, or 14% of r²SCAN+rVV10's value. RPBE, without dispersion, has the same sign as r²SCAN+rVV10."}, {"quantity": "reaction energy before anything leaves", "definition": "The energy of the path's end less that of the surface before the step.", "eV": {"r²SCAN+rVV10": 1.5, "HSE06-D3(BJ)": 1.47, "rev-vdW-DF2": 1.35, "RPBE": 1.09, "ωB97M-V": 1.53}, "agreement": "The slab's 4 methods with dispersion agree on the sign, and span 0.18 eV, or 12% of r²SCAN+rVV10's value. RPBE, without dispersion, has the same sign as r²SCAN+rVV10.", "zero_point_term_to_add_eV": {"r²SCAN+rVV10": -0.04}}, {"quantity": "desorption energy of what leaves", "definition": "The energy of the products apart less that of the path's end. It includes the surface's relaxation afterwards, and no barrier to it was searched for.", "eV": {"r²SCAN+rVV10": 1.39, "HSE06-D3(BJ)": 1.34, "rev-vdW-DF2": 1.18, "RPBE": 0.52, "ωB97M-V": 1.36}, "agreement": "The slab's 4 methods with dispersion agree on the sign, and span 0.21 eV, or 15% of r²SCAN+rVV10's value. RPBE, without dispersion, has the same sign as r²SCAN+rVV10.", "zero_point_term_to_add_eV": {"r²SCAN+rVV10": -0.12}}], "rate_constants": {"about": "log₁₀ of rates in s⁻¹ over one saddle at one site, by harmonic transition-state theory. Each takes its method's energies, and r²SCAN+rVV10's quantum vibrations of the atoms that the zero-point terms cover, with those under 50 cm⁻¹ raised to that. The spread is that of the methods with dispersion. It isn't the whole error, since tunnelling, other paths, anharmonic motion and the other atoms' entropy are left out. None is given where a barrier is too low for the theory, or from a molecule that the method binds by under 3kT. They haven't been checked against measurements, and aren't rates of growth or etching.", "tables": [{"of": "From the surface before the step over the saddle. The products lie above this saddle, so the whole step can be far slower.", "rates": [{"celsius": 25, "log10_per_second": {"r²SCAN+rVV10": -12.0, "HSE06-D3(BJ)": -11.6, "rev-vdW-DF2": -9.7, "RPBE": -5.3, "ωB97M-V": -12.4}, "spread_in_decades": 2.7}, {"celsius": 250, "log10_per_second": {"r²SCAN+rVV10": -1.0, "HSE06-D3(BJ)": -0.7, "rev-vdW-DF2": 0.4, "RPBE": 2.9, "ωB97M-V": -1.1}, "spread_in_decades": 1.5}, {"celsius": 600, "log10_per_second": {"r²SCAN+rVV10": 4.9, "HSE06-D3(BJ)": 5.1, "rev-vdW-DF2": 5.7, "RPBE": 7.2, "ωB97M-V": 4.8}, "spread_in_decades": 0.9}]}]}, "states": {"about": "All of these are r²SCAN+rVV10's, unless a key names another method. An atom's number is its place in the cell, and a bonded neighbour is any atom within about 1.3 times the sum of the covalent radii, which at a saddle can be a mere contact. Energies count from the surface before the step, with any arriving gas far away. An imaginary wavenumber is from DFT's curvature along a direction that the optimiser's model gave, so its size is a lower limit. Stiff vibrations are the harmonic ones above 1300 cm⁻¹, of the atoms around the reacting bonds alone. A slab's gap and edges are those of the whole thin slab at its k-points, surface states and underside included, so they aren't the material's own. Where a molecule has no bound empty level, its LUMO is a state of its box. The dipole is the whole cell's, and is positive where its positive end is on top.", "in_order": [{"state": "the surface before the step", "is": "a minimum", "energy_eV": 0.0, "lengths_Å": {"O123–H142": 2.62, "O113–H142": 0.97, "O123–Al102": 2.12, "O123–Al109": 1.9, "O123–Al136": 1.88}, "stiff_vibrations_per_cm": [3662, 3692], "bonded_neighbours_Å": {"Al102": "O83 1.85, O95 1.86, O130 1.89, O88 1.89, O116 1.91, O123 2.12", "Al109": "O128 1.78, O93 1.87, O113 1.89, O80 1.89, O123 1.90, O88 1.93", "O113": "H142 0.97, Al109 1.89, Al134 1.89, Al99 2.09", "O123": "H144 0.97, Al136 1.88, Al109 1.90, Al102 2.12", "Al136": "O115 1.71, O127 1.73, O123 1.88, Cl143 2.12", "H142": "O113 0.97"}, "bader_charges_e": {"Al102": 2.6, "Al109": 2.6, "O113": -1.52, "O123": -1.52, "Al136": 2.56, "H142": 0.62}, "gap_eV": {"r²SCAN+rVV10": 5.18, "HSE06-D3(BJ)": 6.02}, "band_edges_from_the_vacuum_eV": {"r²SCAN+rVV10": {"highest_filled": -7.45, "lowest_empty": -2.27}, "HSE06-D3(BJ)": {"highest_filled": -8.22, "lowest_empty": -2.2}}, "dipole_e_Å": -0.78}, {"state": "the path's start", "is": "a minimum", "energy_eV": 0.0, "lengths_Å": {"O123–H142": 2.62, "O113–H142": 0.97, "O123–Al102": 2.12, "O123–Al109": 1.9, "O123–Al136": 1.88}}, {"state": "the saddle", "is": "a saddle", "energy_eV": 1.53, "lengths_Å": {"O123–H142": 0.99, "O113–H142": 1.99, "O123–Al102": 3.0, "O123–Al109": 2.51, "O123–Al136": 1.99}, "angles_deg": {"O113–H142–O123": 121, "Al102–O123–H142": 135, "Al109–O123–H142": 71, "Al136–O123–H142": 107}, "imaginary_wavenumber_per_cm": 112, "stiff_vibrations_per_cm": [1528, 3372, 3668], "bonded_neighbours_Å": {"Al102": "O83 1.78, O95 1.83, O88 1.87, O116 1.88, O130 1.89", "Al109": "O113 1.75, O128 1.77, O93 1.81, O80 1.86, O88 1.97", "O113": "Al109 1.75, Al134 1.79, Al99 1.87", "O123": "H144 0.97, H142 0.99, Al136 1.99", "Al136": "O115 1.71, O127 1.72, O123 1.99, Cl143 2.10", "H142": "O123 0.99"}, "bader_charges_e": {"Al102": 2.59, "Al109": 2.58, "O113": -1.71, "O123": -1.35, "Al136": 2.56, "H142": 0.66}, "gap_eV": {"r²SCAN+rVV10": 4.82, "HSE06-D3(BJ)": 5.59}, "dipole_e_Å": -0.96}, {"state": "the path's end", "is": "a minimum", "energy_eV": 1.5, "lengths_Å": {"O123–H142": 0.97, "O113–H142": 2.78, "O123–Al102": 2.88, "O123–Al109": 2.65, "O123–Al136": 1.96}, "stiff_vibrations_per_cm": [1551, 3037, 3702], "bonded_neighbours_Å": {"Al102": "O83 1.77, O95 1.83, O88 1.85, O116 1.88, O130 1.94", "Al109": "O113 1.74, O128 1.76, O93 1.82, O80 1.86, O88 2.01", "O113": "Al109 1.74, Al134 1.78, Al99 1.85", "O123": "H142 0.97, H144 1.00, Al136 1.96", "Al136": "O127 1.71, O115 1.72, O123 1.96, Cl143 2.10", "H142": "O123 0.97"}, "bader_charges_e": {"Al102": 2.58, "Al109": 2.58, "O113": -1.71, "O123": -1.35, "Al136": 2.56, "H142": 0.65}, "gap_eV": {"r²SCAN+rVV10": 4.74, "HSE06-D3(BJ)": 5.5}, "dipole_e_Å": -0.98}, {"state": "the surface after the step", "is": "a minimum", "bonded_neighbours_Å": {"Al102": "O83 1.79, O95 1.84, O88 1.86, O130 1.88, O116 1.89", "Al109": "O113 1.74, O128 1.77, O93 1.80, O80 1.87, O88 1.97", "O113": "Al109 1.74, Al134 1.79, Al99 1.84", "Al136": "O115 1.72, O127 1.73, O122 1.90, Cl143 2.09"}, "bader_charges_e": {"Al102": 2.59, "Al109": 2.57, "O113": -1.71, "Al136": 2.55}, "gap_eV": {"r²SCAN+rVV10": 4.55, "HSE06-D3(BJ)": 5.38}, "band_edges_from_the_vacuum_eV": {"r²SCAN+rVV10": {"highest_filled": -7.22, "lowest_empty": -2.67}, "HSE06-D3(BJ)": {"highest_filled": -7.9, "lowest_empty": -2.52}}, "dipole_e_Å": -0.99, "other_bonds_since_the_reactants": "O122–Al136 formed"}, {"state": "the leaving gas", "is": "a molecule of H₂O", "lengths_Å": {"O123–H142": 0.96}, "stiff_vibrations_per_cm": [1641, 3812, 3914], "bonded_neighbours_Å": {"O123": "H144 0.96, H142 0.96", "H142": "O123 0.96"}, "bader_charges_e": {"O123": -1.14, "H142": 0.57}, "homo_lumo_gap_eV": {"r²SCAN+rVV10": 7.22, "HSE06-D3(BJ)": 7.97}}]}, "structures": {"about": "Positions in Å of the reacting groups and the atoms that hold them, with the vacuum along +z. The minima and saddles are r²SCAN+rVV10's. The slab is periodic in its plane, so two bonded atoms may be printed a cell apart.", "the path's start": "O80 3.87 1.68 10.51; O83 7.48 4.79 10.45; O88 4.72 4.07 10.49; O93 2.20 3.57 10.49; O95 6.68 2.05 10.46; Al99 2.70 0.47 11.38; Al102 6.34 3.65 11.36; Al109 3.56 3.12 11.70; O113 2.40 2.03 12.73; O115 6.92 0.46 12.58; O116 6.03 5.07 12.59; O123 5.08 2.61 12.72; O127 4.09 0.03 12.56; O128 3.22 4.60 12.63; O130 7.65 3.09 12.60; Al134 0.73 2.66 13.33; Al136 5.43 0.86 13.29; H142 2.80 1.60 13.50; Cl143 5.27 1.11 15.39; H144 5.26 3.19 13.47", "the saddle": "O80 3.90 1.70 10.53; O83 7.51 4.80 10.41; O88 4.72 4.07 10.52; O93 2.18 3.61 10.40; O95 6.66 2.06 10.46; Al99 2.70 0.52 11.54; Al102 6.39 3.70 11.26; Al109 3.41 3.11 11.64; O113 2.45 2.02 12.63; O115 6.90 0.45 12.58; O116 6.02 5.02 12.54; O123 4.92 2.35 13.49; O127 4.11 -0.05 12.62; O128 3.22 4.58 12.60; O130 7.57 3.08 12.60; Al134 0.89 2.59 13.29; Al136 5.48 0.44 13.52; H142 3.99 2.38 13.83; Cl143 5.60 0.10 15.59; H144 5.46 3.04 13.90", "the path's end": "O80 3.90 1.69 10.54; O83 7.52 4.80 10.41; O88 4.71 4.07 10.51; O93 2.19 3.60 10.41; O95 6.65 2.06 10.47; Al99 2.70 0.52 11.55; Al102 6.38 3.71 11.21; Al109 3.40 3.08 11.67; O113 2.43 2.00 12.63; O115 6.89 0.45 12.58; O116 6.02 5.02 12.51; O123 5.20 2.39 13.48; O127 4.10 -0.06 12.62; O128 3.23 4.57 12.61; O130 7.55 3.07 12.62; Al134 0.89 2.58 13.30; Al136 5.46 0.45 13.53; H142 4.62 2.79 14.15; Cl143 5.56 0.07 15.60; H144 6.10 2.84 13.49"}, "run_times": ["search for the lowest product with the learned potential PET-MAD and D3(BJ), 3 runs (142 to 144 atoms): 290 to 676 s each on 16 vCPUs (AMD EPYC).", "r²SCAN+rVV10 relaxation, with the learned potential PET-MAD choosing the steps, 15 runs (140 to 144 atoms): 32 to 366 s each on 16 vCPUs (AMD EPYC, Intel Xeon).", "r²SCAN+rVV10 single point, with a search for lower electronic states, 20 runs (140 to 144 atoms): 37 to 221 s each on 16 vCPUs (AMD EPYC, Intel Xeon).", "r²SCAN+rVV10 relaxation of a molecule in the DFT code, with the learned potential PET-MAD choosing the steps, 2 runs (2 to 3 atoms): 11 to 12 s each on 8 vCPUs (AMD EPYC).", "r²SCAN+rVV10 single point of a molecule in the DFT code, with a search for lower electronic states, 2 runs (2 to 3 atoms): 13 to 15 s each on 8 vCPUs (AMD EPYC).", "relaxations with the learned potential PET-MAD and D3(BJ), 3 runs (141 to 144 atoms): 375 to 807 s each on 8 vCPUs (AMD EPYC).", "search for the step's paths with the learned potential PET-MAD and D3(BJ) (144 atoms): 3,885 s on 16 vCPUs (AMD EPYC).", "starts for a second search with the learned potential PET-MAD and D3(BJ) (144 atoms): 585 s on 8 vCPUs (AMD EPYC).", "searches for saddles and their ends with a learned potential, and not DFT (144 atoms): 16 s on one shared H100.", "single points on a second search's paths with the learned potential PET-MAD and D3(BJ) (144 atoms): 128 s on 4 vCPUs (AMD EPYC).", "r²SCAN+rVV10 search for saddles and their ends in the DFT code, with the learned potential PET-MAD choosing the steps (144 atoms): 2,920 s on 16 vCPUs (Intel Xeon).", "first guesses at the step's saddles with the learned potential PET-MAD and D3(BJ) (144 atoms): 571 s on 16 vCPUs (AMD EPYC).", "relaxations with a learned potential, and not DFT (141 atoms): 10 s on one shared H100.", "checks of the proposed structures with the learned potential PET-MAD and D3(BJ) (144 atoms): 28 s on 8 vCPUs (Intel Xeon).", "rev-vdW-DF2 single point, with a search for lower electronic states, 2 runs (141 to 144 atoms): 34 to 54 s each on 16 vCPUs (AMD EPYC, Intel Xeon).", "RPBE single point, with a search for lower electronic states, 2 runs (141 to 144 atoms): 21 to 25 s each on 16 vCPUs (AMD EPYC).", "HSE06-D3(BJ) single point, with a search for lower electronic states, 2 runs (141 to 144 atoms): 11 to 12 s each on one H200.", "ωB97M-V single point, with a search for lower electronic states, 2 runs (141 to 144 atoms): 17 to 20 s each on one H200.", "rev-vdW-DF2 single point of a molecule in the DFT code, with a search for lower electronic states (3 atoms): 11 s on 8 vCPUs (AMD EPYC).", "RPBE single point of a molecule in the DFT code, with a search for lower electronic states (3 atoms): 7 s on 8 vCPUs (AMD EPYC).", "HSE06-D3(BJ) single point of a molecule in the DFT code, with a search for lower electronic states (3 atoms): 11 s on 8 vCPUs (AMD EPYC).", "ωB97M-V single point of a molecule in the DFT code, with a search for lower electronic states (3 atoms): 36 s on 8 vCPUs (AMD EPYC).", "rev-vdW-DF2 single points on 3 structures in the DFT code, with a search for lower electronic states (144 atoms): 110 s on 16 vCPUs (AMD EPYC).", "RPBE single points on 3 structures in the DFT code, with a search for lower electronic states (144 atoms): 70 s on 16 vCPUs (AMD EPYC).", "HSE06-D3(BJ) single points on 3 structures in the DFT code, with a search for lower electronic states (144 atoms): 35 s on one H200.", "ωB97M-V single points on 3 structures in the DFT code, with a search for lower electronic states (144 atoms): 55 s on one H200.", "r²SCAN+rVV10 force constants by finite differences in the DFT code, 4 runs (141 to 144 atoms): 658 to 922 s each on 16 vCPUs (AMD EPYC).", "r²SCAN+rVV10 force constants by finite differences in the DFT code (3 atoms): 39 s on 8 vCPUs (AMD EPYC)."]}